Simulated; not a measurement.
{"formula": "NbB2", "space_group": "P6/mmm", "property": "relaxed structure and ground state", "method": {"name": "PBEsol", "program": "VASP 6.6.1", "in_general": "The crystal is relaxed with density functional theory in VASP, a plane-wave PAW code, using PBEsol, a GGA functional, with spin. DFT starts from a learned potential's guess (PET-MAD or PET-OMat) where that lies near the starting structure, and from the starting structure too where the guess goes far. A few collinear magnetic orders are tried wherever a moment survives, and the relaxation keeps the starting symmetry unless such an order lowers it. All this is at 0 K, for perfectly ordered crystals, without zero-point energy, spin–orbit coupling, a Hubbard U or long-range dispersion forces. VASP gives the energies, forces and stresses, and our own optimiser moves the atoms and the cell, with the stress corrected for the finite cutoff."}, "values": {"volume_Å3_per_atom": 9.1, "density_g_per_cm3": 6.97, "formation_energy_eV_per_atom": -0.788, "band_gap_eV": 0.0, "magnetic_order": "none"}, "structure": {"cell": {"a": 3.097, "c": 3.287}, "sites": [["Nb", "1a", 0, 0, 0], ["B", "2d", "1/3", "2/3", 0.5]], "relaxed_in": "PBEsol", "starting_structure": "a calculated one from the Materials Project", "before_relaxation": {"space_group": "P6/mmm", "cell": {"a": 3.111, "c": 3.345}, "sites": [["Nb", "1a", 0, 0, 0], ["B", "2d", "1/3", "2/3", 0.5]]}}, "notes_on_the_results": {"notes": ["Relaxed NbB₂: space group P6/mmm, 3 atoms in the primitive cell, 9.10 Å³ per atom, 6.97 g/cm³", "Neighbours: Nb has 12 B at 2.43 Å and 8 Nb (6 at 3.10 and 2 at 3.29 Å). B has 3 B at 1.79 Å and 6 Nb at 2.43 Å.", "Formation energy: −0.788 eV per atom, from bcc Nb (space group Im-3m) and α-rhombohedral B (space group R-3m).", "Magnetism: no moments. No lower state came from starting with parallel spins.", "Band gap (PBEsol): none, so it is a metal. The density of states at the Fermi level, averaged over about 0.1 eV, is 0.33 per eV per atom."]}, "run_times": {"this_calculation": ["VASP, PBEsol single point, 3 runs (3 atoms, light settings): from 7 s (10×10×10 k-mesh) to 10 s (6×6×6 k-mesh, spin-polarised) on 16 vCPUs (AMD EPYC), summing to 26 s.", "The learned potential PET-OMat, finite-difference Hessian to precondition DFT's relaxation, 2 runs (3 atoms): 8 s each on 4 vCPUs (Intel Xeon).", "VASP, PBEsol relaxation, 2 runs (3 atoms): 30 s (900 k-points, 4 steps) and 39 s (4,624 k-points, 3 steps) on 16 vCPUs (AMD EPYC).", "VASP, PBEsol single point with band energies (3 atoms, 2,028 k-points, bands at 317 k-points): 14 s on 16 vCPUs (Intel Xeon).", "Together these used 30 vCPU-minutes."]}}